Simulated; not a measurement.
{"material": "amorphous SiO₂/largely crystalline HfO₂ with an oxide layer of 50% W and 50% Yb, at 10.9×10¹⁴ cations/cm²", "family": "thinner and thicker dipole layers between amorphous silica and largely crystalline hafnia", "design": {"dopant": "Yb", "codopant": "W", "share": 50, "cations": 12}, "added_cations_1e14_per_cm2": {"W": 5.44, "Yb": 5.44}, "method": "Learned potentials made this structure. NEP89 quenched the two films, and PET-MAD relaxed them, and then, with every mass set to 25 u, melted the middle of the stack at 5000 K, held it at 3200 K for 4.5 ps, cooled it to 1400 K in 9 ps and then to 100 K, and relaxed it. r²SCAN in VASP at 420 eV (PAW, Γ point, dipole correction) then relaxed it for up to 12 steps, towards 0.12 eV/Å. Atoms tagged 0 stayed where the potentials put them, and those tagged 2 moved as one body. A threshold shift is the vacuum step of a blank, which is the same stack with a layer of HfO₂, less this stack's. The learned potential is poor for open 4f shells, so it melted Lu in place of Yb, and only the DFT relaxation tells the two apart. There Yb is trivalent, with its 4f electrons held in the core, so their levels are left out of the gap. Our DFT code has no PAW file of Eu, Gd or Yb with 4f in the core, so VASP calculated these cells. The undoped ones are our DFT code's. The blank's layer has as many cations as this one. What HSE06 adds to the blank is taken from a blank with eight. No cell was tested for whether bonds still join the silica to the hafnia.", "check_against_measurements": "At this dose the method failed its check. With La, Al and Y, mean shifts from the blank were 0.37 V off, where predicting no shift gives 0.29, though the three came out in the measured order. From the stack with no layer, which wasn't the check's zero, they were 0.20 V off. The measured values were interpolated or scaled from other doses, and the other elements and quantities are unchecked at this one. No measured shift was compared for W. No measured shift was compared for Yb.", "limits": "There is no silicon channel, gate metal or fixed charge, and the layer was put at the interface by hand. The potentials have no explicit long-range electrostatics. PET-MAD's energies favour large dipoles more than r²SCAN's do, so it probably exaggerates differences between layers. The slab's free faces can set its gap. The melt's height is fixed by an assumed volume for each oxide, which the added thickness mostly repeats.", "note": "This is one small glass. Its step scatters from glass to glass by 0.6 to 1.2 V, depending on the layer, so only the mean of many is a prediction. A state's shares are of its weight inside VASP's PAW spheres, and another division would give other shares.", "zero_of_the_shifts": "The blank only adds HfO₂ to HfO₂, which should shift nothing, yet its vacuum step lies 0.41 ± 0.05 V from that of the stack with no layer, for an unknown cause. So the zero of these shifts is unsure by about that much, and those from the blank were mostly more negative than the measured ones. This layer's mean shift is negative from the blank and positive from the stack with no layer, so the calculation doesn't show which way it moves a threshold.", "threshold_shift_of_all_cells_V": {"mean": -0.281, "standard_error": 0.092, "cells": 128, "mean_from_the_stack_with_no_layer": 0.129}, "r2SCAN": {"vacuum_step_hafnia_less_silica_eV": -0.847, "slab_gap_eV": 2.771, "highest_filled_state_shares": {"O": 0.95, "Si": 0.0, "Hf": 0.05, "Yb": 0.0, "W": 0.0}, "lowest_empty_state_shares": {"O": 0.22, "Si": 0.0, "Hf": 0.0, "Yb": 0.09, "W": 0.69}, "threshold_shift_V": -0.21, "largest_force_left_eV_per_angstrom": 0.253, "dopants": {"W": {"effective_coordination_number": 4.05, "oxygen_bond_angstrom": 1.811, "share_of_its_oxygens_on_Si": 0.04, "share_of_its_oxygens_on_Hf": 0.12}, "Yb": {"effective_coordination_number": 5.5, "oxygen_bond_angstrom": 2.198, "share_of_its_oxygens_on_Si": 0.14, "share_of_its_oxygens_on_Hf": 0.34}}, "Si_O_Si_bridges": 46, "oxygens_on_one_Si": 4, "O_O_bonds": 0}, "structure_from_the_learned_potentials": {"cell_angstrom": [10.5, 10.5, 32.0], "elements": "O Si O O Si O O O Si O O O Si Si O O Si O O Si Si Si O O O O O O O Si Si O O Si O Si Si O Si O O O O O O O Si O O Si O Si O Si O Si O O O Si O O O Si O O Si Si O O O O O O Hf O O Hf O Hf O Hf O O Hf O O O O O O Hf O O Hf Hf O O Hf O Hf O O O O O O Hf Hf Hf O Hf O Hf Hf O Hf O O O O Hf O O O Hf Hf O O Hf O O O Hf O O Hf O O O Hf O O O O Yb O O O Yb W O O O O W O O O O O W O O W O O Yb Yb O O O W O Yb O O Yb O W O O O", "tags": "111010011110011110000000011011011100110100001000111110100110100100001011222122221211212122112121111122112111112221121122112212211222121112221221111111111111111111111111111111111111111", "positions_angstrom": [[0.933, 8.92, 12.336], [9.981, 9.626, 12.271], [5.945, 6.11, 9.355], [5.727, 4.44, 7.526], [4.362, 7.02, 13.219], [9.86, 3.636, 6.126], [4.069, 10.345, 7.864], [7.511, 7.787, 10.59], [0.651, 1.856, 12.081], [6.749, 3.742, 9.786], [5.836, 7.569, 12.545], [3.89, 1.062, 5.522], [5.192, 7.603, 6.31], [6.06, 0.961, 11.096], [0.745, 5.359, 10.558], [3.184, 5.868, 9.465], [1.6, 6.317, 9.548], [2.062, 2.992, 5.875], [9.553, 6.292, 6.284], [6.739, 4.906, 8.683], [4.602, 10.347, 6.319], [10.162, 10.208, 6.752], [0.714, 2.523, 8.062], [4.682, 3.587, 5.438], [3.867, 2.398, 7.78], [9.147, 8.84, 13.431], [2.179, 1.495, 12.486], [0.279, 1.008, 5.954], [8.828, 2.159, 9.217], [8.517, 8.66, 9.61], [3.622, 2.554, 6.161], [1.698, 7.847, 10.13], [4.774, 1.325, 12.015], [6.053, 8.34, 11.1], [6.201, 0.14, 6.487], [4.479, 6.776, 9.154], [2.245, 8.421, 11.56], [0.549, 1.621, 10.486], [4.22, 1.172, 8.806], [3.127, 1.218, 9.99], [7.399, 4.626, 5.55], [4.439, 8.884, 5.612], [8.222, 4.952, 7.997], [5.248, 6.187, 5.515], [5.668, 1.175, 9.524], [1.017, 6.368, 7.991], [5.783, 4.693, 5.933], [9.318, 7.638, 8.62], [9.633, 5.828, 12.717], [10.227, 4.73, 11.72], [3.233, 9.707, 11.599], [3.303, 0.821, 11.558], [10.139, 0.714, 12.66], [8.778, 4.847, 6.45], [6.341, 9.895, 11.366], [7.301, 9.563, 6.989], [8.658, 9.953, 6.211], [1.166, 5.91, 16.548], [4.656, 5.44, 13.39], [10.303, 7.266, 7.375], [7.374, 1.843, 11.407], [10.142, 0.188, 8.306], [4.367, 7.405, 7.68], [8.003, 2.932, 10.366], [7.586, 9.566, 8.592], [0.325, 8.695, 6.721], [10.347, 1.604, 9.073], [0.586, 2.57, 6.446], [8.946, 4.046, 11.005], [6.732, 8.081, 6.587], [9.391, 9.463, 10.736], [4.763, 8.045, 10.169], [8.77, 9.4, 24.548], [5.271, 6.677, 24.747], [1.772, 8.152, 26.133], [0.025, 5.245, 22.929], [3.513, 1.756, 26.557], [0.018, 0.315, 25.027], [5.264, 4.148, 24.55], [0.018, 5.564, 25.034], [10.384, 0.563, 19.1], [5.273, 8.151, 26.137], [3.51, 10.496, 22.91], [6.946, 2.751, 22.719], [7.019, 0.313, 25.034], [7.09, 5.304, 22.869], [7.017, 1.753, 26.562], [8.758, 2.408, 20.89], [0.021, 9.447, 26.5], [1.769, 6.677, 24.745], [5.077, 7.274, 17.136], [0.058, 1.25, 21.089], [1.768, 1.428, 24.741], [8.507, 10.384, 20.888], [8.765, 2.9, 26.138], [1.812, 9.066, 22.393], [4.738, 8.076, 19.94], [8.878, 5.182, 21.018], [3.347, 6.401, 21.0], [3.527, 5.304, 22.851], [1.765, 2.899, 26.134], [7.024, 9.447, 26.51], [5.643, 2.966, 20.411], [9.864, 0.035, 15.529], [3.52, 7.007, 26.557], [8.608, 7.472, 15.478], [0.018, 2.699, 22.728], [5.28, 4.006, 22.446], [7.018, 1.381, 21.273], [5.358, 4.547, 19.051], [0.017, 1.752, 26.558], [3.519, 5.564, 25.032], [8.77, 6.678, 24.746], [7.282, 6.383, 21.072], [1.777, 3.775, 22.445], [8.768, 1.43, 24.744], [0.087, 6.455, 21.24], [10.494, 7.975, 22.662], [3.523, 9.449, 26.508], [0.022, 7.005, 26.561], [10.398, 0.008, 22.803], [8.76, 9.113, 22.446], [5.276, 9.398, 24.552], [5.269, 1.426, 24.748], [6.873, 8.057, 22.198], [8.772, 8.151, 26.134], [7.018, 5.563, 25.035], [1.724, 10.4, 20.969], [1.726, 5.167, 21.027], [3.518, 0.314, 25.031], [7.008, 4.195, 26.511], [1.775, 9.398, 24.547], [8.923, 7.764, 20.673], [5.265, 2.901, 26.136], [7.039, 0.057, 22.934], [5.346, 5.532, 21.054], [5.225, 9.313, 22.453], [8.759, 4.15, 24.553], [7.022, 7.003, 26.562], [1.765, 4.148, 24.551], [8.831, 3.795, 22.483], [0.01, 4.195, 26.507], [3.514, 4.198, 26.508], [5.362, 0.171, 20.953], [3.694, 5.515, 19.138], [9.03, 9.354, 19.078], [6.902, 9.907, 15.504], [7.648, 2.082, 15.908], [1.62, 2.477, 20.84], [2.915, 7.218, 16.183], [5.154, 4.69, 15.102], [3.409, 9.172, 17.499], [5.526, 10.383, 18.118], [5.823, 4.524, 17.027], [3.682, 8.002, 22.366], [0.086, 5.061, 17.641], [0.062, 6.02, 19.125], [4.065, 7.773, 14.58], [8.045, 0.426, 17.853], [1.726, 7.668, 20.817], [6.754, 5.745, 14.88], [6.742, 0.748, 16.555], [3.651, 2.803, 22.456], [0.42, 3.303, 17.758], [9.987, 8.758, 15.557], [6.908, 5.803, 19.107], [7.137, 8.306, 18.374], [7.239, 6.315, 16.934], [3.407, 1.253, 21.011], [3.089, 7.211, 12.228], [10.057, 8.587, 17.344], [1.853, 0.901, 16.632], [3.436, 0.533, 17.302], [0.418, 3.415, 12.453], [10.134, 1.375, 17.238], [3.452, 1.445, 18.789], [8.96, 5.093, 16.956], [8.05, 6.923, 13.478], [1.131, 8.256, 15.175], [5.35, 8.563, 18.359], [3.575, 5.191, 15.791], [4.78, 1.204, 16.253], [5.197, 3.076, 14.585]]}, "structure_after_r2SCAN": {"cell_angstrom": [10.5, 10.5, 32.0], "elements": "O Si O O Si O O O Si O O O Si Si O O Si O O Si Si Si O O O O O O O Si Si O O Si O Si Si O Si O O O O O O O Si O O Si O Si O Si O Si O O O Si O O O Si O O Si Si O O O O O O Hf O O Hf O Hf O Hf O O Hf O O O O O O Hf O O Hf Hf O O Hf O Hf O O O O O O Hf Hf Hf O Hf O Hf Hf O Hf O O O O Hf O O O Hf Hf O O Hf O O O Hf O O Hf O O O Hf O O O O Yb O O O Yb W O O O O W O O O O O W O O W O O Yb Yb O O O W O Yb O O Yb O W O O O", "tags": "111010011110011110000000011011011100110100001000111110100110100100001011222122221211212122112121111122112111112221121122112212211222121112221221111111111111111111111111111111111111111", "positions_angstrom": [[0.932, 8.96, 12.284], [9.974, 9.647, 12.252], [5.946, 6.111, 9.351], [5.727, 4.44, 7.526], [4.342, 7.035, 13.198], [9.86, 3.636, 6.126], [4.069, 10.345, 7.864], [7.504, 7.783, 10.59], [0.65, 1.871, 12.078], [6.758, 3.752, 9.793], [5.816, 7.592, 12.54], [3.89, 1.062, 5.522], [5.192, 7.603, 6.31], [6.061, 0.97, 11.094], [0.736, 5.388, 10.558], [3.184, 5.867, 9.464], [1.604, 6.326, 9.544], [2.062, 2.992, 5.875], [9.553, 6.292, 6.284], [6.739, 4.906, 8.683], [4.602, 10.347, 6.319], [10.162, 10.208, 6.752], [0.714, 2.523, 8.062], [4.682, 3.587, 5.438], [3.867, 2.398, 7.78], [9.162, 8.832, 13.409], [2.172, 1.497, 12.482], [0.279, 1.008, 5.954], [8.828, 2.158, 9.215], [8.511, 8.658, 9.609], [3.622, 2.554, 6.161], [1.709, 7.869, 10.092], [4.776, 1.339, 12.009], [6.049, 8.35, 11.096], [6.201, 0.14, 6.487], [4.479, 6.776, 9.154], [2.246, 8.452, 11.524], [0.552, 1.632, 10.483], [4.22, 1.172, 8.806], [3.126, 1.243, 9.985], [7.399, 4.626, 5.55], [4.439, 8.884, 5.612], [8.222, 4.952, 7.997], [5.248, 6.187, 5.515], [5.67, 1.183, 9.52], [1.017, 6.368, 7.991], [5.783, 4.693, 5.933], [9.318, 7.638, 8.62], [9.628, 5.846, 12.712], [10.23, 4.746, 11.719], [3.242, 9.727, 11.568], [3.304, 0.842, 11.552], [10.123, 0.734, 12.644], [8.778, 4.847, 6.45], [6.341, 9.903, 11.353], [7.301, 9.563, 6.989], [8.658, 9.953, 6.211], [1.157, 5.889, 16.514], [4.63, 5.454, 13.346], [10.303, 7.266, 7.375], [7.378, 1.846, 11.406], [10.142, 0.188, 8.306], [4.367, 7.405, 7.68], [8.009, 2.934, 10.369], [7.586, 9.566, 8.592], [0.325, 8.695, 6.721], [10.347, 1.604, 9.073], [0.586, 2.57, 6.446], [8.961, 4.04, 11.006], [6.732, 8.081, 6.587], [9.369, 9.48, 10.727], [4.766, 8.052, 10.157], [8.76, 9.354, 24.47], [5.26, 6.632, 24.669], [1.761, 8.106, 26.055], [0.017, 5.219, 22.863], [3.502, 1.71, 26.478], [0.007, 0.269, 24.948], [5.253, 4.102, 24.472], [0.007, 5.518, 24.956], [10.375, 0.524, 19.082], [5.262, 8.105, 26.059], [3.514, 10.456, 22.846], [6.933, 2.732, 22.658], [7.008, 0.268, 24.956], [7.07, 5.277, 22.804], [7.006, 1.707, 26.484], [8.751, 2.374, 20.852], [0.01, 9.401, 26.422], [1.758, 6.631, 24.667], [5.084, 7.23, 17.072], [0.061, 1.231, 21.048], [1.757, 1.382, 24.663], [8.46, 10.356, 20.816], [8.754, 2.854, 26.06], [1.82, 9.026, 22.329], [4.815, 8.041, 19.894], [8.858, 5.172, 20.977], [3.342, 6.371, 20.943], [3.518, 5.28, 22.783], [1.754, 2.854, 26.056], [7.013, 9.401, 26.432], [5.641, 2.952, 20.352], [9.92, 0.038, 15.446], [3.51, 6.962, 26.478], [8.609, 7.463, 15.458], [0.012, 2.685, 22.656], [5.271, 3.973, 22.385], [7.01, 1.357, 21.228], [5.35, 4.542, 19.006], [0.007, 1.707, 26.48], [3.508, 5.518, 24.954], [8.759, 6.632, 24.668], [7.264, 6.361, 21.021], [1.768, 3.755, 22.378], [8.757, 1.385, 24.666], [0.074, 6.435, 21.186], [10.485, 7.961, 22.581], [3.512, 9.404, 26.43], [0.011, 6.959, 26.483], [10.361, -0.01, 22.737], [8.751, 9.095, 22.373], [5.265, 9.352, 24.474], [5.258, 1.381, 24.67], [6.868, 8.034, 22.141], [8.761, 8.105, 26.056], [7.007, 5.517, 24.957], [1.721, 10.377, 20.935], [1.712, 5.148, 20.965], [3.507, 0.268, 24.953], [6.998, 4.15, 26.433], [1.764, 9.353, 24.469], [8.904, 7.748, 20.607], [5.254, 2.856, 26.058], [7.033, 0.03, 22.872], [5.335, 5.494, 20.992], [5.228, 9.28, 22.388], [8.749, 4.104, 24.475], [7.012, 6.958, 26.484], [1.755, 4.103, 24.473], [8.819, 3.765, 22.419], [-0.0, 4.15, 26.429], [3.503, 4.153, 26.43], [5.365, 0.15, 20.901], [3.694, 5.521, 19.08], [8.983, 9.354, 19.005], [6.933, 9.949, 15.265], [7.559, 2.146, 15.738], [1.619, 2.449, 20.793], [2.908, 7.19, 16.19], [5.131, 4.685, 15.064], [3.442, 9.137, 17.473], [5.581, 10.361, 18.006], [5.799, 4.51, 16.981], [3.689, 7.982, 22.274], [0.073, 5.021, 17.602], [0.011, 5.992, 19.085], [4.031, 7.768, 14.566], [8.106, 0.426, 17.671], [1.724, 7.633, 20.77], [6.739, 5.749, 14.835], [6.765, 0.746, 16.389], [3.644, 2.793, 22.398], [0.435, 3.259, 17.728], [10.004, 8.75, 15.502], [6.901, 5.785, 19.054], [7.177, 8.27, 18.22], [7.244, 6.278, 16.891], [3.409, 1.229, 20.977], [3.077, 7.237, 12.197], [10.09, 8.622, 17.302], [1.877, 0.854, 16.607], [3.486, 0.507, 17.249], [0.432, 3.434, 12.45], [10.222, 1.315, 17.199], [3.494, 1.397, 18.759], [8.952, 5.038, 16.877], [8.021, 6.922, 13.467], [1.152, 8.22, 15.125], [5.376, 8.538, 18.282], [3.534, 5.174, 15.744], [4.785, 1.194, 16.156], [5.149, 3.074, 14.503]]}, "run_times": ["melt and quench of 2 cells with the learned potential PET-MAD, 64 runs (183 atoms): 2,363 to 5,221 s each on 4 vCPUs (AMD EPYC, Intel Xeon).", "r²SCAN relaxation in VASP, 128 runs (183 atoms): 1,918 to 6,652 s each on 16 vCPUs (AMD EPYC, Intel Xeon).", "HSE06 single point in VASP, 4 runs (183 atoms): 1,917 to 3,871 s each on 16 vCPUs (AMD EPYC)."]}